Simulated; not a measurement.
{"material": "amorphous Al₆₇Hf₁₇La₁₆ oxide", "nominal_atomic_percent": {"Al": 25.92, "Hf": 6.58, "La": 6.19, "O": 61.32}, "how_its_cells_were_made": "The learned potential PET-MAD-S 1.6 cooled 6 melts of about 100 atoms (starting temperature 2800 to 3600 K) at 62 to 79 K/ps, with its pressure corrected to DFT's, to 45% of their starting temperature, and then to 300 K in a few ps. VASP, in r²SCAN+rVV10 without spin, then relaxed each glass's atoms and volume at 0 K. Springs kept the hot anions from pairing. So fast a quench leaves more disorder than a real glass has, and the composition may really crystallise or unmix.", "cell": "Number 2 of 6. One cell's values scatter about the glass's.", "atoms_in_the_cell": {"Al": 26, "Hf": 6, "La": 6, "O": 60}, "structure": {"method": "A learned potential's quench, last relaxed in r²SCAN+rVV10 by our DFT code.", "cubic_cell_side_angstrom": 10.537, "positions_angstrom": {"Al": [[9.17, 0.05, 0.55], [5.76, 6.0, 4.66], [8.04, 6.93, 3.38], [1.25, 6.06, 8.04], [0.27, 5.23, 2.05], [8.8, 0.06, 7.99], [6.51, 0.66, 9.87], [5.05, 8.01, 2.93], [9.76, 7.67, 1.34], [7.86, 4.47, 7.75], [8.48, 2.21, 5.87], [4.96, 4.69, 7.01], [3.9, 6.75, 8.71], [2.74, 5.78, 3.61], [2.37, 1.07, 5.11], [0.42, 7.37, 4.32], [7.58, 4.75, 2.18], [4.56, 3.23, 4.18], [2.77, 3.42, 8.77], [0.08, 10.4, 5.54], [0.5, 9.01, 9.24], [1.69, 0.57, 7.95], [2.07, 6.96, 0.96], [6.91, 8.36, 0.53], [6.78, 1.91, 2.0], [4.44, 0.4, 3.18]], "Hf": [[6.5, 7.87, 7.69], [3.77, 9.23, 10.33], [9.51, 7.34, 6.8], [5.97, 4.07, 9.99], [1.35, 10.05, 2.58], [9.89, 1.98, 2.8]], "La": [[3.48, 8.52, 5.96], [10.06, 3.12, 9.67], [7.47, 10.04, 4.44], [0.83, 3.81, 5.48], [5.3, 1.24, 6.99], [2.78, 2.86, 1.62]], "O": [[7.46, 9.97, 0.11], [5.35, 6.55, 6.34], [0.25, 7.44, 8.52], [8.05, 4.33, 9.49], [8.41, 0.84, 1.96], [2.99, 4.07, 4.04], [1.44, 4.61, 8.97], [8.06, 3.13, 2.32], [2.19, 7.18, 4.52], [5.02, 5.47, 8.7], [0.39, 6.5, 0.71], [0.3, 0.7, 1.33], [4.35, 9.31, 3.82], [5.92, 9.42, 6.36], [5.14, 2.82, 2.58], [0.26, 3.53, 1.53], [2.11, 9.75, 9.3], [6.5, 2.18, 0.22], [6.9, 1.69, 5.32], [4.59, 8.35, 8.52], [0.25, 8.6, 5.78], [8.07, 8.03, 1.87], [7.14, 0.73, 8.24], [1.89, 10.03, 4.55], [1.44, 1.9, 3.6], [6.92, 7.53, 9.57], [1.0, 1.37, 6.23], [7.86, 6.17, 7.2], [9.05, 5.83, 2.15], [5.26, 8.41, 1.22], [6.33, 5.1, 1.03], [9.03, 0.54, 6.25], [10.0, 9.0, 0.15], [7.15, 5.42, 3.73], [9.5, 2.84, 4.58], [6.11, 0.45, 2.77], [9.99, 0.11, 3.88], [9.13, 7.22, 4.72], [3.18, 0.51, 1.96], [4.44, 6.43, 3.5], [3.06, 7.12, 10.13], [3.93, 3.43, 10.11], [2.39, 8.65, 1.42], [4.82, 0.23, 9.73], [2.33, 5.51, 1.89], [8.35, 8.84, 7.57], [0.11, 10.16, 7.95], [9.28, 0.97, 9.56], [2.77, 6.59, 7.41], [4.03, 1.53, 4.61], [3.08, 0.25, 6.82], [0.2, 8.24, 2.76], [9.04, 3.32, 7.14], [5.33, 4.33, 5.27], [0.21, 5.72, 6.65], [6.53, 7.78, 3.95], [3.55, 3.56, 7.2], [6.28, 3.64, 7.69], [0.6, 5.51, 3.77], [1.71, 2.02, 8.93]]}}, "density": {"method": "The volume that VASP's r²SCAN+rVV10 gave after the learned potential's quench.", "known_error": "It was 4% from the measured density (root mean square) in 45 oxide glasses and dense films.", "g_per_cm3": 5.06}, "thermal_conductivity": {"method": "Calculated by the harmonic theory of Allen and Feldman, in r²SCAN+rVV10 without spin, by our plane-wave PAW DFT code. That relaxed the cell's atoms again at its volume, to 0.003 eV/Å, and found its force constants by perturbation theory, at 500 eV and Γ. They were interpolated to 4×4×4 wavevectors, with the long-ranged forces of the Born charges. A mode's diffusivity sums its couplings to the others by the heat flux, and we gave that sum's delta function a Gaussian's standard deviation of 1.4 meV, which is four spacings of the lower half of the modes. The modes have Bose–Einstein statistics, and the structure is frozen at every temperature. Anharmonicity, the long free paths of sound waves, any electrons' heat and a film's interfaces are left out.", "known_error": "It usually reads low, and it failed its check on films. For about 55 bulk oxide glasses at room temperature, it gave a median 0.8 of the measured value, and 0.65 to 1.1 for eight in ten. About a quarter of those were measured as diffusivities, which we multiplied by our own heat capacities. For 19 oxide and nitride films the median was 0.8 too, but that range was 0.5 to 1.6, and it predicted the changes between one laboratory's films no better than assuming none. In–Zn and In–Ga–Zn oxides read 0.45 to 0.75, and no oxide of Hf or Zr could be checked. Other temperatures are nearly unchecked, and the cold values can be much lower still, as Si₃N₄'s was at 100 K.", "at_300_k_w_per_m_k": 0.99, "along_x_y_and_z_at_300_k_w_per_m_k": [1.11, 0.947, 0.915], "by_temperature_w_per_m_k": {"100 K": 0.416, "150 K": 0.624, "200 K": 0.784, "250 K": 0.902, "300 K": 0.99, "400 K": 1.1, "500 K": 1.17, "600 K": 1.21}}, "dielectric_response": {"method": "Perturbation theory in r²SCAN+rVV10 by our DFT code, on a shifted 2×2×2 mesh, with the ions' part from the harmonic modes at Γ. One soft mode can dominate that part in a cell.", "known_error": "These weren't themselves checked against measurements. In 356 oxide cells both constants were a median 2% above those of a method in VASP, whose static constant erred by about 25% against measured oxides. That one was 1.6 to 1.8 times too high for five of nine films with much La or Zr, and only 0.4 to 0.6 of the four highest measured constants, those of Nb₂O₅, SrTa₂O₆, LaLuO₃ and a bismuth borate.", "electronic_dielectric_constant": 3.36, "static_dielectric_constant": 14.0, "mean_born_charges_e": {"Al": 2.79, "Hf": 4.58, "La": 4.03, "O": -2.07}}, "run_times": ["r²SCAN+rVV10 relaxation, perturbation theory with a field and Allen–Feldman sums in our DFT code (98 atoms): 456 s on 16 vCPUs (AMD EPYC)."]}